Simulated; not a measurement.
{"formula": "CaGa2Se4", "space_group": "Fddd", "property": "point defect", "of": {"defect": "Mg on Ga's site", "site": ["Ga", "32h", 0.0848, 0.3044, 0.2497]}, "method": {"name": "r²SCAN supercell at one k-point, searched from several starting structures in PBEsol, corrected for its size, and set against HSE06's band edges", "program": "VASP 6.6.1, with our DFT code for the band edges and the permittivity, and pydefect 0.10.1 for the correction", "known_error": "Twenty-four acceptors' levels were 0.26 eV from measured ones on average, and mostly too deep, and localised holes were up to 0.8 eV too deep; formation energies were 0.5 eV off for Schottky and Frenkel pairs, nearly all in halides, and a like calculation of neutral oxygen vacancies was 0.8 eV off."}, "notes": ["The remaining notes are on the crystal's structure and ground state.", "The gap in r²SCAN is typically 20 to 30% too narrow, by our tests."], "caution": "Some of these results are doubtful; see the notes after them.", "structure": {"origin_choice": 2, "cell": {"a": 12.737, "b": 21.107, "c": 21.213}, "sites": [["Ca", "8a", 0.125, 0.125, 0.125], ["Ca", "8b", 0.125, 0.125, 0.625], ["Ca", "16g", 0.125, 0.125, 0.3729], ["Ga", "32h", 0.0848, 0.3044, 0.2497], ["Ga", "32h", 0.1237, 0.2612, 0.7506], ["Se", "32h", 0.0021, 0.0932, 0.2486], ["Se", "32h", 0.016, 0.083, 0.7514], ["Se", "32h", -0.0016, 0.2502, 0.1631], ["Se", "32h", 0.0016, 0.2501, 0.6636]], "relaxed_in": "r²SCAN", "starting_structure": "a measured one from the Crystallography Open Database"}, "values": {"host_band_gap_eV": 3.03, "stable_charges": [0, -1], "further_charges_may_be_stable": true, "transition_levels": [{"charges": "0/-1", "above_valence_band_eV": 0.46, "below_conduction_band_eV": 2.57, "kind": "hole localised at the defect"}], "formation_energy_with_fermi_level_at_valence_band_top_eV": {"0": 1.31, "-1": 1.78}, "formation_energy_with_fermi_level_in_mid_gap_eV": 0.26, "growth_for_these_energies": {"favours_the_defect": "most", "chemical_potentials_from_elements_at_0_K_eV": {"Mg": -2.99, "Ga": -1.79}, "in_equilibrium_with": ["elemental Se", "solid CaSe from the Materials Project", "solid MgGa₂Se₄ (structure by analogy)"]}, "unpaired_electrons": {"0": 1, "-1": 0}, "capture_of_a_carrier": {"charge_before": 0, "captures": "electron", "zero_phonon_line_eV": 2.57, "relaxation_energy_eV": 0.51, "mean_phonon_energy_meV": 24, "huang_rhys_factor": 21.4, "classical_barrier_to_nonradiative_capture_eV": 2.05, "emission_peak_if_radiative_eV": 2.06, "emission_width_at_300_K_eV": 0.4}}, "ground_state": {"method": "r²SCAN", "program": "our DFT code", "energy_above_hull_meV_per_atom": 0, "magnetic_order": "none"}, "notes_on_the_results": {"notes": ["Charges from +1 to −1 were calculated, in a supercell of 56 atoms whose images lie 12.3 Å apart. There, at one mean-value k-point, away from Γ, VASP relaxed ten defect structures with PBEsol, and then, with r²SCAN, the best at each charge that the defect held. A relaxation stops, often at its first step in the second functional, once it is predicted to gain under 4 meV more in the first or 8 meV in the second, and that gain is counted. One that runs out of steps may have up to 50 meV left. The size correction (after Kumagai and Oba) uses a static permittivity of 9.8 to 12.6 by axis. Of two sites it is on the one that is lowest at a charge of −1, by 0.07 eV in PBEsol. Its other charges were started only there, and on another site its levels may differ.", "Aligned by the mean electrostatic potential, HSE06's valence-band top lies 0.28 eV below r²SCAN's, and its conduction-band bottom 0.31 eV above r²SCAN's, whose gap is 2.44 eV with the supercell's settings. Unless it is said below, a deep level stays put while those edges move, so its depth changes by that edge's shift.", "At the level (0/−1) the hole is localised on a pair of Se that were 3.51 Å apart. Its energy is taken from the orbital that it empties, in the distorted cell with that orbital filled, since r²SCAN would spread it out, and moves with the valence-band top from r²SCAN to HSE06. It isn't known whether the defect can turn positive, since no starting structure put a second hole into the first one's distortion.", "At a charge of −1, it has 4 Se at 2.49 to 2.56 Å, where Ga had 4 Se at 2.39 to 2.43 Å. At a charge of 0 the defect has the localised hole. It is shared by two Se, which close from 3.51 to 3.14 Å and hold 40% and 22% of its orbital.", "At a charge of 0 the defect can capture an electron from the conduction-band bottom, which frees 2.57 eV. The atoms then move, by 3.8 amu^½ Å in mass-weighted distance, and give 0.51 eV to phonons, so the emission peaks at 2.06 eV. Of that relaxation, 0.14 eV is the correction for the cell's size, mostly for the ions' polarisation beyond it. The motion and its forces are only those within the cell. By the forces that set off that motion, the phonons' mean energy is 24 meV, and so the Huang–Rhys factor is 21. That makes the band 0.26 eV wide at half its height in the cold, and 0.40 eV at 300 K. The two states' parabolas cross 2.1 eV up, which is the classical barrier to capture without light. Any error in HSE06's gap passes into these energies. Stiff modes rule the phonons' mean energy, so the Huang–Rhys factor is a lower bound. In our tests in GaN, this method's emission peaks were 0.15 to 0.9 eV too low.", "With the Fermi level less than 1.26 eV below the conduction-band bottom its energy is below zero, so it would form until it had pushed the Fermi level back.", "Only the nearest neighbours are listed, so longer bonds may be left out. HSE06 often makes so wide a gap too narrow, by a few tenths of an eV or, in the widest, by over 2 eV, so levels may lie further from one edge or both than is given, and one just inside the true gap may be missed. The edges' error also passes into the formation energies of charged states, and of those with a shallow or localised carrier.", "The remaining notes are on the crystal's structure and ground state.", "An estimate puts this formula's other structure higher. It rests on a stored DFT result in our DFT code's r²SCAN+rVV10, shifted by a fit to the scale of our DFT code's r²SCAN. Only the shift depends on a structure that a learned potential relaxed."]}, "run_times": {"this_property": ["Our DFT code, r²SCAN single point (56 atoms, 2×2×2 k-mesh): 39 s on 4 vCPUs (AMD EPYC).", "Our DFT code, HSE06 single point with band energies (56 atoms, 4 k-points, bands at 3 k-points): 15 min on 32 vCPUs (AMD EPYC).", "Our DFT code, r²SCAN single point with band energies (56 atoms, 3×3×3 k-mesh, bands at 4 k-points): 35 s on 16 vCPUs (AMD EPYC).", "Our DFT code, r²SCAN DFPT Γ-point phonons, permittivity and Born charges with their ground state (56 atoms, 16 k-points, further k-points of its own for the field's response): 9.6 min on 16 vCPUs (AMD EPYC).", "pydefect, finite-size charge corrections, 18 runs: 2 to 3 s each on 4 vCPUs, summing to 43 s.", "Its runs, timed or not, include those on the perfect crystal, and any on an element, but not those behind its hull of competing phases."]}}